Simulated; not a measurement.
{"formula": "Ca3MgCu2", "space_group": "C2/m", "property": "Bader charges", "method": {"name": "r²SCAN, with Bader's analysis of the density", "program": "our DFT code", "known_error": "In our tests on over 100 crystals, our DFT code's and VASP's mean charges of an element differed by 0.01 e in the median, and by about 0.3 e at most, in perchlorates, where our DFT code's match a calculation with all the electrons."}, "notes": ["Sites are numbered by element in the order of the structure's list, and are given only where an element's atoms differ by 0.05 e or more.", "A Bader charge is not an oxidation state: in a salt it's usually smaller, and in an alloy it also counts how the atoms share the space.", "Our own script averages the atoms' charges, and gives any maximum of the density on a bond between two like atoms of a non-metal or metalloid to those atoms.", "Electrons between the atoms, as in an electride, count as an atom's unless the density has a maximum there."], "values": {"mean_charges_e": {"Ca": 1.06, "Mg": 0.72, "Cu": -1.96}, "charges_of_unlike_sites_e": {"Ca1": 0.99, "Ca2": 1.06, "Ca3": 1.14, "Cu1": -2.05, "Cu2": -1.86}, "mean_basin_volumes_Å3": {"Ca": 23.2, "Mg": 21.5, "Cu": 38.9}}, "structure": {"cell": {"a": 17.287, "b": 4.062, "c": 11.114, "beta": 120}, "sites": [["Ca", "4i", 0.0841, 0, 0.4002], ["Ca", "4i", 0.1016, 0, 0.9871], ["Ca", "4i", 0.3495, 0, 0.2658], ["Mg", "4i", 0.3068, 0, 0.7275], ["Cu", "4i", 0.2607, 0, 0.947], ["Cu", "4i", 0.2691, 0, 0.4589]], "relaxed_in": "r²SCAN", "starting_structure": "a calculated one from the Alexandria database"}, "ground_state": {"method": "r²SCAN", "program": "our DFT code", "energy_above_hull_meV_per_atom": 44, "magnetic_order": "none"}, "run_times": {"this_property": ["Our DFT code, r²SCAN single point with Bader charges (12 atoms, 288 k-points): 21 s on 16 vCPUs (AMD EPYC)."]}}